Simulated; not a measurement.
{"formula": "Ru2Al3", "space_group": "I4/mmm", "property": "core-level binding energy in X-ray photoemission", "of": {"line": "Al 2p3/2"}, "method": {"name": "HSE06 without the valence electrons' spin–orbit coupling, with a core electron lifted to the Fermi level on one atom in a supercell of 45 atoms, and the valence electrons relaxed (ΔSCF)", "program": "dft", "known_error": "In our tests without moments, this calculation in HSE06 missed 25 measured lines of B to Ti by 0.45 eV on average, mostly on the low side."}, "notes": ["The sites of Al are numbered as the structure lists them, and a value without a site is the mean over its atoms.", "The energies are the calculation's own, with no measured line to set their scale. In the supercell, the DFT code's search for a lower state of the electrons was off. Satellites, vibrations and surfaces are left out."], "structure": {"cell": {"a": 3.076, "c": 14.285}, "sites": [["Ru", "4e", 0, 0, 0.3942], ["Al", "2a", 0, 0, 0], ["Al", "4e", 0, 0, 0.1938]], "relaxed_in": "r²SCAN", "starting_structure": "a calculated one from the Materials Project"}, "values": {"binding_energy_from_the_fermi_level_eV": 72.09, "binding_energy_from_the_fermi_level_by_site_eV": {"Al1": 72.19, "Al2": 72.04}, "counted_from": "the Fermi level"}, "ground_state": {"method": "r²SCAN", "program": "dft", "energy_above_hull_meV_per_atom": 0, "magnetic_order": "none"}, "notes_on_the_results": {"notes": ["The same calculation in plain r²SCAN gives a mean of 73.67 eV. Part of that difference is the core's own, and alike in all of the element's crystals."]}, "run_times": {"this_property": ["HSE06 single point (5 atoms, 675 k-points): 34 s on 16 vCPUs (AMD EPYC).", "HSE06 ΔSCF core-level binding energy from a ground state and a spin-polarised core-hole run, 2 runs (45 atoms, 75 k-points): 11 to 12 min each on 32 vCPUs (AMD EPYC).", "r²SCAN single point (5 atoms, 675 k-points): 6 s on 4 vCPUs (AMD EPYC).", "r²SCAN ΔSCF core-level binding energy from a ground state and a spin-polarised core-hole run, 2 runs (45 atoms, 75 k-points): 36 to 71 s each on 16 vCPUs.", "Together these used 13 vCPU-hours."]}}